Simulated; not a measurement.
{"formula": "LaMn3Ge2", "space_group": "P6_3/mmc", "property": "orbital make-up of the electronic states", "method": {"name": "r²SCAN, with Löwdin's projections of the states", "program": "our DFT code", "known_error": "In our tests on 61 crystals, our DFT code and VASP agreed within 0.05 eV on a centre and 1 point on a share nine times in ten, but another choice of orbitals often changes a share by 10 to 60% of itself, and typically moves a centre by 0.1 eV, or by 0.3 for an early metal's d and 0.7 for a metal's p."}, "notes": ["Our DFT code projects the states on free atoms' orbitals, made orthogonal by Löwdin's method, and our own script averages over energy, so counts and shares are approximate.", "A shell's centre is the mean energy of the middle 80% of its filled states, over all its element's atoms, and its marks are the means around their 10% and 90% points. Its count includes its share of the bonds, so a formally empty shell has one too.", "Energies are from the Fermi level, and states are counted down to −12 eV, or −17 for La 5d, Ge 4s and Ge 4p. A shell may have gaps between its marks, so its centre is a mean and needn't be a level. Weight in a distant band can pull a mark far out, and the centre too.", "Densities of states are of both spins, and are converged to about 5%, except beside narrow peaks and in dips. Those at the Fermi level are averaged over about 0.1 eV, so beside a steep edge they take in its tail.", "The rest of the states lies in shells that aren't named, such as most elements' outer s, or in no orbital, as between the atoms. Most metals' empty p shells aren't projected on, so their neighbours' counts and shares take in part of that weight.", "The d shell of La is wide enough to take in part of the neighbours' states, so its weight in the filled states and at the Fermi level can be too high.", "The f shell of La is empty in the free atom, so its count is mixed in from other states, and its weight in the filled states and at the Fermi level depends much on the projection.", "The remaining notes are on the crystal's structure and ground state.", "r²SCAN can give a metal moments that are too large, or that the real one lacks, and can choose the wrong order.", "r²SCAN's large moments on Mn made several metals' volumes over 5% too large in our tests."], "values": {"filled_shells": {"La 5d": {"electrons_per_atom": 2.2, "centre_eV": -2.3, "lower_mark_eV": -7.1, "upper_mark_eV": -0.4}, "La 4f": {"electrons_per_atom": 0.2, "centre_eV": -1.52, "lower_mark_eV": -4.7, "upper_mark_eV": -0.2}, "Mn 3d": {"electrons_per_atom": 5.6, "centre_eV": -3.34, "lower_mark_eV": -4.6, "upper_mark_eV": -1.3}, "Ge 4s": {"electrons_per_atom": 1.5, "centre_eV": -8.92, "lower_mark_eV": -10.0, "upper_mark_eV": -4.9}, "Ge 4p": {"electrons_per_atom": 3.4, "centre_eV": -2.86, "lower_mark_eV": -5.1, "upper_mark_eV": -0.9}}, "states_at_the_fermi_level_per_eV_per_atom": 0.63, "mean_states_per_eV_per_atom_in_ranges_from_the_fermi_level": {"−1.5 to 0 eV": 0.57, "−0.3 to 0 eV": 0.5, "0 to 0.3 eV": 0.53, "0 to 1.5 eV": 0.9}, "shares_at_the_fermi_level_percent": {"Mn 3d": 58, "La 5d": 16, "Ge 4p": 11, "La 4f": 3, "the rest": 11}, "states_at_the_fermi_level_per_eV_per_atom_of_its_element": {"La 5d": 0.62, "La 4f": 0.11, "Mn 3d": 0.74, "Ge 4s": 0.009, "Ge 4p": 0.21}}, "structure": {"cell": {"a": 4.291, "c": 14.474}, "sites": [["La", "2b", 0, 0, 0.25], ["Mn", "2a", 0, 0, 0], ["Mn", "4f", "1/3", "2/3", 0.0716], ["Ge", "4f", "1/3", "2/3", 0.6127]], "relaxed_in": "r²SCAN", "starting_structure": "a calculated one from the Alexandria database"}, "ground_state": {"method": "r²SCAN", "program": "our DFT code", "energy_above_hull_meV_per_atom": 53, "magnetic_order": "ferrimagnetic"}, "notes_on_the_results": {"notes": ["Within 1.5 eV of the Fermi level the density of states, per eV and atom and averaged over about 0.1 eV, is highest (1.33) at +1.40 eV. Within 1.5 eV of the Fermi level it is lowest (0.32) at −0.40 eV."]}, "run_times": {"this_property": ["Our DFT code, r²SCAN single point with density of states (12 atoms, 300 k-points, 1,620-point k-mesh for the density of states, spin-polarised): 70 s on 16 vCPUs (Intel Xeon)."]}}